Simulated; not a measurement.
{"material": "amorphous SiO₂/largely crystalline HfO₂ with an oxide layer of 75% Sc and 25% Y", "family": "dipole layers between amorphous silica and largely crystalline hafnia", "design": {"dopant": "Y", "codopant": "Sc", "share": 75}, "added_cations_1e14_per_cm2": {"Sc": 5.44, "Y": 1.81}, "method": "Learned potentials made this structure. NEP89 quenched the two films, and PET-MAD relaxed them, and then, with every mass set to 25 u, melted the middle of the stack at 5000 K, held it at 3200 K for 4.5 ps, cooled it to 1400 K in 9 ps and then to 100 K, and relaxed it. r²SCAN at 500 eV (PAW, Γ point, dipole correction) then relaxed it for up to 12 steps, towards 0.12 eV/Å. Atoms tagged 0 stayed where the potentials put them, and those tagged 2 moved as one body. The undoped stacks' and crystalline oxides' values were calculated beforehand in the DFT code, with the same PAW files. A threshold shift is the vacuum step of a blank, which is the same stack with a layer of HfO₂, less this stack's.", "check_against_measurements": "This method missed its check: for six elements, differences between mean shifts were 0.32 V off, where 0.25 was allowed and predicting no change gives 0.44. That supports a large change's direction, and not its size. The other quantities are unchecked. Measured with Sc alone, in other stacks: −0.05 V for a whole film of its oxide, with fixed charge taken out (Adachi et al., ECS Transactions 11(4), 157, 2007). Measured with Y alone, in other stacks: −0.14 V for 0.1 nm of its oxide, and −0.22 V for 0.7 nm (Zheng et al., IEEE Transactions on Electron Devices, 2022).", "limits": "There is no silicon channel, gate metal or fixed charge, and the layer was put at the interface by hand. The potentials have no explicit long-range electrostatics. PET-MAD's energies favour large dipoles more than r²SCAN's do, so it probably exaggerates differences between layers. The slab's free faces can set its gap. The melt's height is fixed by an assumed volume for each oxide, which the added thickness mostly repeats.", "note": "This is one small glass. Its step scatters from glass to glass by 0.6 to 1.2 V, depending on the layer, so only the mean of many is a prediction. A state's shares are as the DFT code divides it among the atoms, and another division would give other shares.", "zero_of_the_shifts": "The blank only adds HfO₂ to HfO₂, which should shift nothing, yet its vacuum step lies 0.26 ± 0.05 V from that of the stack with no layer, for an unknown cause. So the zero of these shifts is unsure by about that much, and those from the blank were mostly more negative than the measured ones. This layer's mean shift is negative from the blank and positive from the stack with no layer, so the calculation doesn't show which way it moves a threshold.", "threshold_shift_of_all_cells_V": {"mean": -0.136, "standard_error": 0.066, "cells": 128, "mean_from_the_stack_with_no_layer": 0.129}, "r2SCAN": {"vacuum_step_hafnia_less_silica_eV": -2.234, "slab_gap_eV": 3.749, "highest_filled_state_shares": {"O": 0.94, "Si": 0.02, "Hf": 0.01, "Sc": 0.03, "Y": 0.0}, "lowest_empty_state_shares": {"O": 0.39, "Si": 0.0, "Hf": 0.6, "Sc": 0.0, "Y": 0.0}, "threshold_shift_V": 0.393, "largest_force_left_eV_per_angstrom": 0.087, "dopants": {"Sc": {"effective_coordination_number": 5.11, "oxygen_bond_angstrom": 2.086, "share_of_its_oxygens_on_Si": 0.42, "share_of_its_oxygens_on_Hf": 0.65}, "Y": {"effective_coordination_number": 5.36, "oxygen_bond_angstrom": 2.225, "share_of_its_oxygens_on_Si": 0.6, "share_of_its_oxygens_on_Hf": 0.5}}, "Si_O_Si_bridges": 39, "oxygens_on_one_Si": 18, "O_O_bonds": 0}, "structure_from_the_learned_potentials": {"cell_angstrom": [10.5, 10.5, 29.0], "elements": "O Si O Si O O Si Si O Si O Si O O O O Si O O O O Si Si O O O Si O O O O O Si O O O O Si O O O O Si O O Si Si Si O O O Si O O Si O O O O O O Si Si O O O O O Si Si Si Si O Hf O O Hf O O O Hf Hf O O O Hf O Hf O Hf O O Hf O O O O Hf O O O O O Hf Hf O O Hf Hf O O Hf Hf O Hf O O Hf O O O O O O O O Hf O Hf O Hf O O O O O O Hf O O O Hf Hf Hf O O Sc Y O Y O Sc O O Sc Sc O O Sc O O Sc O O", "tags": "00111000011111000101011110011001010101110110101111110011011000000000001111222222211212111121222212111111212122222222212111122221112212121111211111111111111111111111", "positions_angstrom": [[10.264, 2.8, 5.571], [2.263, 7.018, 7.115], [2.972, 4.111, 13.197], [5.04, 8.329, 11.859], [0.71, 0.06, 11.358], [3.798, 2.827, 8.36], [10.419, 5.594, 7.611], [8.931, 3.667, 6.08], [3.517, 6.931, 6.112], [3.062, 3.763, 14.791], [4.575, 1.334, 10.256], [3.827, 2.742, 9.977], [7.102, 3.375, 10.354], [9.75, 10.114, 13.645], [2.628, 7.058, 8.696], [5.298, 7.05, 7.936], [6.586, 6.3, 8.528], [6.478, 4.951, 12.396], [7.691, 7.498, 8.593], [4.029, 7.358, 11.066], [1.378, 5.684, 6.932], [7.234, 0.415, 17.18], [3.877, 8.315, 14.62], [9.32, 2.244, 9.996], [8.972, 6.545, 10.75], [4.754, 1.205, 6.419], [3.985, 2.627, 6.756], [5.413, 9.488, 10.843], [1.771, 10.077, 13.898], [5.816, 10.239, 8.389], [1.142, 0.468, 6.201], [5.145, 7.351, 14.959], [9.658, 3.0, 8.641], [3.92, 9.45, 15.806], [2.437, 2.69, 6.207], [0.504, 4.147, 12.2], [10.167, 6.987, 8.387], [6.105, 4.502, 10.917], [4.628, 4.0, 10.599], [4.33, 8.976, 13.192], [7.506, 3.908, 5.293], [1.541, 8.225, 10.693], [5.752, 0.255, 9.941], [3.308, 9.922, 7.511], [7.182, 0.795, 10.442], [5.055, 7.336, 6.349], [0.624, 9.468, 10.125], [9.076, 7.509, 9.465], [6.348, 5.846, 10.035], [0.204, 6.553, 15.83], [9.578, 8.966, 9.973], [2.033, 4.203, 11.798], [1.452, 8.335, 6.607], [1.031, 9.946, 8.608], [2.608, 7.034, 10.328], [2.431, 2.942, 10.785], [5.306, 8.948, 6.125], [2.225, 5.6, 10.951], [8.756, 0.25, 17.893], [5.923, 6.235, 5.483], [10.247, 4.506, 8.793], [1.723, 9.815, 7.186], [6.281, 4.722, 6.054], [6.855, 5.044, 7.544], [4.933, 3.802, 6.126], [8.547, 2.899, 7.462], [9.44, 5.187, 6.389], [0.447, 2.175, 8.056], [0.943, 2.064, 6.486], [4.836, 10.209, 7.084], [0.597, 0.299, 12.974], [7.984, 2.128, 10.906], [9.505, 2.823, 18.447], [7.989, 6.311, 12.419], [0.542, 6.363, 23.643], [0.537, 8.805, 23.705], [9.292, 2.417, 23.282], [2.288, 6.412, 21.685], [4.037, 6.362, 23.642], [2.289, 1.165, 21.701], [2.288, 7.658, 23.274], [2.462, 1.07, 19.463], [0.849, 1.41, 16.44], [9.288, 9.137, 21.892], [7.221, 4.485, 16.308], [5.791, 2.417, 23.282], [5.585, 4.732, 18.175], [5.794, 5.905, 16.287], [10.488, 9.425, 16.241], [2.223, 6.57, 19.469], [5.785, 6.416, 21.684], [2.673, 10.423, 17.853], [0.541, 4.999, 22.166], [2.289, 3.883, 21.885], [7.54, 8.805, 23.707], [0.539, 3.561, 23.701], [5.543, 7.297, 17.782], [9.289, 7.661, 23.275], [7.365, 2.639, 19.927], [6.448, 7.752, 12.46], [4.027, 7.71, 19.764], [7.474, 6.991, 15.854], [4.159, 10.355, 19.98], [10.267, 9.247, 18.186], [4.039, 10.251, 22.183], [7.523, 0.032, 20.138], [9.292, 6.413, 21.688], [0.477, 3.268, 17.029], [7.54, 10.253, 22.185], [5.79, 3.887, 21.888], [7.54, 1.119, 23.66], [2.29, 2.414, 23.283], [0.539, 10.251, 22.183], [9.293, 3.883, 21.883], [7.542, 4.999, 22.164], [0.542, 1.118, 23.659], [4.037, 8.803, 23.703], [9.002, 1.366, 19.689], [4.04, 1.117, 23.658], [2.093, 5.154, 17.976], [3.902, 5.152, 20.008], [0.642, 7.814, 19.377], [0.399, 0.24, 19.737], [5.79, 9.141, 21.895], [7.543, 3.562, 23.697], [5.79, 1.169, 21.701], [5.788, 7.659, 23.274], [2.691, 7.596, 17.602], [7.664, 3.884, 18.208], [8.785, 8.056, 18.574], [4.039, 4.999, 22.166], [2.288, 9.138, 21.892], [7.535, 5.47, 19.85], [9.29, 1.164, 21.702], [9.27, 5.209, 17.824], [7.537, 6.364, 23.638], [2.504, 7.465, 14.61], [9.448, 6.403, 19.474], [0.575, 5.335, 20.103], [4.02, 4.836, 15.692], [4.038, 3.56, 23.699], [5.86, 1.173, 19.572], [4.127, 8.948, 18.086], [5.546, 6.3, 19.547], [1.913, 2.663, 18.45], [4.21, 2.316, 19.416], [2.518, 0.537, 15.647], [0.334, 8.248, 14.431], [9.531, 3.006, 15.6], [7.101, 8.62, 14.512], [1.622, 4.163, 15.518], [3.631, 3.894, 18.362], [6.803, 1.93, 17.633], [3.414, 2.237, 15.196], [9.727, 0.864, 15.345], [9.717, 3.334, 13.388], [8.36, 2.234, 12.444], [8.823, 5.085, 13.767], [2.087, 6.174, 16.189], [8.818, 7.667, 13.669], [5.959, 10.166, 17.922], [8.897, 5.613, 15.693], [7.574, 0.054, 15.653], [0.486, 1.75, 13.661]]}, "structure_after_r2SCAN": {"cell_angstrom": [10.5, 10.5, 29.0], "elements": "O Si O Si O O Si Si O Si O Si O O O O Si O O O O Si Si O O O Si O O O O O Si O O O O Si O O O O Si O O Si Si Si O O O Si O O Si O O O O O O Si Si O O O O O Si Si Si Si O Hf O O Hf O O O Hf Hf O O O Hf O Hf O Hf O O Hf O O O O Hf O O O O O Hf Hf O O Hf Hf O O Hf Hf O Hf O O Hf O O O O O O O O Hf O Hf O Hf O O O O O O Hf O O O Hf Hf Hf O O Sc Y O Y O Sc O O Sc Sc O O Sc O O Sc O O", "tags": "00111000011111000101011110011001010101110110101111110011011000000000001111222222211212111121222212111111212122222222212111122221112212121111211111111111111111111111", "positions_angstrom": [[10.264, 2.8, 5.571], [2.263, 7.018, 7.115], [2.632, 3.883, 13.008], [4.731, 8.307, 11.692], [0.667, 0.138, 11.194], [3.798, 2.827, 8.36], [10.419, 5.594, 7.611], [8.931, 3.667, 6.08], [3.517, 6.931, 6.112], [2.432, 3.565, 14.582], [4.549, 1.383, 10.282], [3.74, 2.733, 9.946], [6.884, 3.244, 10.455], [9.465, 10.101, 13.238], [2.628, 7.058, 8.696], [5.298, 7.05, 7.936], [6.586, 6.3, 8.528], [6.196, 4.946, 12.403], [7.691, 7.498, 8.593], [3.805, 7.19, 11.046], [1.378, 5.684, 6.932], [6.65, 0.225, 16.742], [3.302, 8.194, 14.305], [9.159, 2.238, 9.949], [8.987, 6.651, 10.775], [4.754, 1.205, 6.419], [3.985, 2.627, 6.756], [5.026, 9.457, 10.657], [1.46, 9.885, 13.676], [5.816, 10.239, 8.389], [1.142, 0.468, 6.201], [4.499, 7.12, 14.605], [9.658, 3.0, 8.641], [3.33, 9.231, 15.572], [2.437, 2.69, 6.207], [0.226, 3.955, 11.892], [10.167, 6.987, 8.387], [5.931, 4.443, 10.921], [4.435, 4.067, 10.545], [4.022, 8.961, 13.03], [7.506, 3.908, 5.293], [1.367, 8.174, 10.668], [5.646, 0.236, 9.935], [3.308, 9.922, 7.511], [7.079, 0.66, 10.54], [5.055, 7.336, 6.349], [0.552, 9.475, 10.064], [9.073, 7.542, 9.442], [6.417, 5.769, 10.05], [-0.36, 6.586, 15.592], [9.499, 9.037, 9.882], [1.76, 4.069, 11.581], [1.452, 8.335, 6.607], [1.031, 9.946, 8.608], [2.398, 6.953, 10.289], [2.275, 2.85, 10.604], [5.306, 8.948, 6.125], [1.95, 5.515, 10.833], [8.164, 0.025, 17.453], [5.923, 6.235, 5.483], [10.247, 4.506, 8.793], [1.723, 9.815, 7.186], [6.281, 4.722, 6.054], [6.855, 5.044, 7.544], [4.933, 3.802, 6.126], [8.547, 2.899, 7.462], [9.44, 5.187, 6.389], [0.447, 2.175, 8.056], [0.943, 2.064, 6.486], [4.836, 10.209, 7.084], [0.389, 0.268, 12.784], [7.871, 2.039, 10.922], [8.868, 2.648, 18.124], [7.697, 6.318, 12.21], [-0.13, 6.099, 23.172], [-0.136, 8.541, 23.234], [8.619, 2.153, 22.811], [1.615, 6.148, 21.214], [3.365, 6.098, 23.171], [1.616, 0.9, 21.23], [1.615, 7.394, 22.803], [1.802, 0.851, 19.048], [0.186, 1.3, 16.245], [8.616, 8.873, 21.421], [6.667, 4.351, 15.873], [5.118, 2.153, 22.812], [4.98, 4.489, 17.726], [5.187, 5.704, 15.902], [10.02, 9.377, 15.809], [1.576, 6.275, 19.017], [5.113, 6.152, 21.213], [1.883, 10.088, 17.522], [-0.132, 4.735, 21.696], [1.616, 3.618, 21.414], [6.867, 8.541, 23.236], [-0.133, 3.297, 23.23], [4.895, 7.088, 17.411], [8.616, 7.396, 22.804], [6.695, 2.397, 19.488], [6.145, 7.746, 12.22], [3.369, 7.439, 19.392], [6.809, 6.875, 15.612], [3.518, 10.114, 19.531], [9.748, 9.048, 17.726], [3.366, 9.987, 21.712], [6.862, -0.227, 19.675], [8.619, 6.148, 21.217], [-0.152, 3.213, 16.805], [6.868, 9.989, 21.714], [5.118, 3.623, 21.417], [6.868, 0.855, 23.189], [1.617, 2.15, 22.812], [-0.134, 9.987, 21.712], [8.62, 3.619, 21.412], [6.87, 4.735, 21.693], [-0.13, 0.854, 23.188], [3.364, 8.539, 23.232], [8.347, 1.116, 19.238], [3.368, 0.853, 23.187], [1.358, 4.866, 17.478], [3.223, 4.857, 19.502], [0.039, 7.581, 18.959], [-0.261, -0.014, 19.345], [5.118, 8.877, 21.424], [6.87, 3.298, 23.226], [5.117, 0.904, 21.23], [5.116, 7.395, 22.803], [2.101, 7.311, 17.22], [7.057, 3.673, 17.738], [8.245, 7.842, 18.027], [3.366, 4.734, 21.695], [1.615, 8.873, 21.421], [6.907, 5.25, 19.378], [8.617, 0.9, 21.231], [8.732, 4.987, 17.388], [6.865, 6.1, 23.167], [1.955, 7.308, 14.18], [8.818, 6.22, 19.019], [-0.093, 5.083, 19.643], [3.322, 4.657, 15.511], [3.366, 3.296, 23.228], [5.228, 0.954, 19.099], [3.495, 8.71, 17.728], [4.876, 6.025, 19.107], [1.24, 2.504, 18.199], [3.581, 2.028, 18.775], [1.813, 0.378, 15.468], [-0.168, 8.166, 14.026], [8.954, 2.859, 15.339], [6.411, 8.496, 14.3], [0.897, 4.027, 15.015], [3.004, 3.628, 17.742], [6.236, 1.738, 17.178], [2.78, 2.15, 15.293], [9.159, 0.794, 14.975], [9.612, 3.348, 13.342], [8.295, 2.134, 12.453], [8.662, 5.114, 13.482], [1.48, 6.028, 15.761], [8.262, 7.634, 13.611], [5.355, 9.972, 17.452], [8.343, 5.664, 15.376], [7.017, -0.061, 15.21], [0.363, 1.655, 13.596]]}, "run_times": ["melt and quench of 2 cells with the learned potential PET-MAD, 64 runs (164 atoms): 3,015 to 5,520 s each on 4 vCPUs (AMD EPYC, Intel Xeon).", "r²SCAN relaxation, 128 runs (164 atoms): 101 to 997 s each on 16 vCPUs (AMD EPYC, Intel Xeon).", "HSE06 single point, 4 runs (164 atoms): 421 to 898 s each on 16 vCPUs (AMD EPYC, Intel Xeon)."]}